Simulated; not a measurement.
{"formula": "CdZn4Se5", "space_group": "P3m1", "property": "spin–orbit splittings at the band edges", "method": {"name": "r²SCAN with spin–orbit coupling", "program": "dft", "known_error": "In our tests on 11 semiconductors with no atom heavier than tellurium, r²SCAN's split-off energies were typically 5% under the measured ones (in Carrier and Wei, arXiv:cond-mat/0403409), while its gaps are usually too narrow, and its spin splittings have had only one test against measurement (Sakano et al., arXiv:1205.3005)."}, "notes": ["The bands, and so the gap, were made self-consistent with spin–orbit coupling, with no atom moved.", "The remaining notes are on the crystal's structure and ground state.", "The gap in r²SCAN is typically 20 to 30% too narrow, by our tests."], "caution": "The crystal's structure or ground state is in some doubt; see the notes after the results.", "values": {"r²SCAN_gap_without_the_coupling_eV": 1.35, "r²SCAN_gap_with_the_coupling_eV": 1.23, "valence_top_at": "Γ", "conduction_bottom_at": "Γ", "valence_spin_splitting_meV": 0, "valence_spin_splitting_coefficient_α_eV_Å": "under 0.05", "conduction_spin_splitting_meV": 0, "conduction_spin_splitting_coefficient_α_eV_Å": "under 0.05"}, "measured": ["Measured on Cd0.2Zn0.8Se (alloy, zincblende, F-43m): band gap 2.37 eV (film, 300 K, spectroscopic ellipsometry)."], "structure": {"cell": {"a": 4.056, "c": 33.552}, "sites": [["Cd", "1a", 0, 0, 0], ["Cd", "1a", 0, 0, 0.2086], ["Zn", "1a", 0, 0, 0.4083], ["Zn", "1a", 0, 0, 0.6026], ["Zn", "1a", 0, 0, 0.7969], ["Zn", "1b", "1/3", "2/3", 0.1024], ["Zn", "1b", "1/3", "2/3", 0.3112], ["Zn", "1b", "1/3", "2/3", 0.5055], ["Zn", "1b", "1/3", "2/3", 0.6997], ["Zn", "1b", "1/3", "2/3", 0.8938], ["Se", "1a", 0, 0, 0.0787], ["Se", "1a", 0, 0, 0.2872], ["Se", "1a", 0, 0, 0.4816], ["Se", "1a", 0, 0, 0.6758], ["Se", "1a", 0, 0, 0.8701], ["Se", "1b", "1/3", "2/3", 0.1753], ["Se", "1b", "1/3", "2/3", 0.3844], ["Se", "1b", "1/3", "2/3", 0.5787], ["Se", "1b", "1/3", "2/3", 0.773], ["Se", "1b", "1/3", "2/3", 0.9667]], "relaxed_in": "r²SCAN", "starting_structure": "a calculated one from the Alexandria database"}, "ground_state": {"method": "r²SCAN", "program": "dft", "energy_above_hull_meV_per_atom": 20, "magnetic_order": "none"}, "notes_on_the_results": {"notes": ["Without the coupling, neither edge is a threefold level that lies clear of the other bands, so no split-off energy is given.", "Spins at the valence edge: the band's two branches lie within 1 meV of each other. Near Γ they have no splitting that is linear in k, or one with a coefficient under 0.05 eV Å.", "Spins at the conduction edge: the band's two branches lie within 1 meV of each other. Near Γ they have no splitting that is linear in k, or one with a coefficient under 0.05 eV Å. The fit gives about 0.028, which is too small to be resolved here.", "The remaining notes are on the crystal's structure and ground state.", "Another structure of this formula, one from the Materials Project in space group I-4m2, lies 11 meV per atom below the crystal."]}, "run_times": {"this_property": ["r²SCAN+SOC single point with band energies (20 atoms, 36 k-points, with a search for the band edges over many further k-points): 1.8 min on 16 vCPUs (AMD EPYC)."]}}